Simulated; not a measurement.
{"formula": "TaSe2", "space_group": "P6_3mc", "property": "band gap", "method": {"name": "HSE06, without phonons or spin–orbit coupling", "program": "dft", "known_error": "In our tests HSE06 closed several narrow gaps, of up to 0.3 eV, and an optical one of 0.75 eV. A zero can also be false where the real crystal has a lower symmetry."}, "notes": ["The calculation keeps the crystal's symmetry, so it could miss a gap that needs orbitals or charges to order, or atoms to pair."], "structure": {"cell": {"a": 3.483, "c": 12.755}, "sites": [["Ta", "2b", "1/3", "2/3", 0], ["Se", "2a", 0, 0, 0.1283], ["Se", "2b", "1/3", "2/3", 0.3718]], "relaxed_in": "r²SCAN+rVV10", "starting_structure": "a calculated one from the Alexandria database"}, "values": {"band_gap_eV": 0.0, "band_gap_with_spin_orbit_eV": null}, "measured": ["Measured on TaSe2 (P63/mmc): band gap 0 eV (a metal, no gap)."], "ground_state": {"method": "r²SCAN+rVV10", "program": "dft", "energy_above_hull_meV_per_atom": 31, "band_gap_eV": 0.0, "band_gap_with_spin_orbit_eV": 0.0, "magnetic_order": "none"}, "notes_on_the_results": {"notes": ["HSE06 with spin–orbit coupling wasn't run, since so plain a metal would have no gap with it either.", "The remaining notes are on the crystal's structure and ground state.", "The crystal's relaxation began in space group Cmc2_1 with 6 atoms in the primitive cell, and ended within 0.03 Å of the higher symmetry of space group P6_3mc.", "The crystal lies 31 meV per atom above another structure of this formula, a measured one (COD 2310532) in space group P6_3/mmc."]}, "run_times": {"this_property": ["HSE06 single point with band energies (6 atoms, 128 k-points, bands at 4 k-points): 41 s on 16 vCPUs (Intel Xeon).", "HSE06 single point (6 atoms, 128 k-points): 16 s on 16 vCPUs (AMD EPYC).", "Together these used 15 vCPU-minutes."]}}